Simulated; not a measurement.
{"formula": "NiSc3I3", "space_group": "P2_1/m", "property": "band gap", "method": {"name": "HSE06, without phonons or spin–orbit coupling, but for the values that name the coupling", "program": "dft", "known_error": "In our tests HSE06 closed several narrow gaps, of up to 0.3 eV, and an optical one of 0.75 eV. A zero can also be false where the real crystal has a lower symmetry."}, "notes": ["The calculation keeps the crystal's symmetry, so it could miss a gap that needs orbitals or charges to order, or atoms to pair."], "caution": "The crystal's structure or ground state is in some doubt; see the notes after the results.", "values": {"band_gap_eV": 0.0, "band_gap_with_spin_orbit_eV": 0.0}, "structure": {"cell": {"a": 8.558, "b": 3.938, "c": 11.515, "beta": 86.61}, "sites": [["Ni", "2e", 0.0473, 0.25, 0.4171], ["Sc", "2e", 0.0891, 0.25, 0.1992], ["Sc", "2e", 0.1387, 0.25, 0.6262], ["Sc", "2e", 0.761, 0.25, 0.5926], ["I", "2e", 0.1419, 0.25, 0.8864], ["I", "2e", 0.5901, 0.25, 0.3688], ["I", "2e", 0.6583, 0.25, 0.8516]], "relaxed_in": "r²SCAN+rVV10", "starting_structure": "a guess, made by putting other elements into another crystal's structure, and relaxing or resizing it with learned potentials"}, "ground_state": {"method": "r²SCAN+rVV10", "program": "dft", "energy_above_hull_meV_per_atom": 21, "band_gap_eV": 0.0, "band_gap_with_spin_orbit_eV": 0.0, "magnetic_order": "none"}, "notes_on_the_results": {"notes": ["When HSE06 is made self-consistent with spin–orbit coupling, there is still no gap.", "The remaining notes are on the crystal's structure and ground state.", "The crystal's relaxation moved far from the starting structure.", "The crystal's strongest bonds, judged by their lengths, formed chains before its relaxation, and now form a three-dimensional network."]}, "run_times": {"this_property": ["HSE06 single point with band energies (14 atoms, 48 k-points, bands at 9 k-points): 94 s on 32 vCPUs (Intel Xeon).", "HSE06 single point (14 atoms, 48 k-points): 40 s on 32 vCPUs (Intel Xeon).", "r²SCAN+SOC single point with band energies (14 atoms, 72 k-points, with a search for the band edges over many further k-points): 74 s on 16 vCPUs (Intel Xeon).", "HSE06+SOC single point with band energies (14 atoms, 48 k-points, bands at 4 k-points): 15 min on 16 vCPUs (Intel Xeon).", "r²SCAN single point (14 atoms, 24 k-points): 19 s on 4 vCPUs (Intel Xeon).", "r²SCAN single point (14 atoms, 264 k-points): 33 s on 16 vCPUs (Intel Xeon).", "r²SCAN single point with band energies (14 atoms, 120 k-points, bands at 180 k-points): 44 s on 16 vCPUs (Intel Xeon).", "Together these used 5.9 vCPU-hours."]}}